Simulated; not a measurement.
{"formula": "LaZn2Si2", "space_group": "I4/mmm", "property": "relaxed structure and formation energy", "method": {"name": "r²SCAN", "program": "dft", "known_error": "On alloys and other crystals with few anions or none in our tests, it missed measured formation enthalpies by 0.05 eV per atom and volumes by 1.5% on average. Its competing phases and elements may have used any of our builds. Put on one zero, their energies agreed within 0.13 meV per atom in nine of ten, but about one magnetic run in fifty ended in another state."}, "notes": ["A learned potential took the relaxation's first steps, and DFT finished it. No distortion of lower symmetry was looked for, except any that an order of spins or orbitals brings, so the crystal may be unstable against one.", "The hull is built from a list of measured and predicted phases of these elements, in the same method. Most of those were relaxed by a learned potential and then loosely by DFT, which in a few left the potential's cell as it was.", "The states at the Fermi level are averaged over about 0.1 eV.", "The formation energy is relative to double hcp La, hcp Zn and diamond Si."], "caution": "Some of these results are doubtful; see the notes after them.", "values": {"formation_energy_eV_per_atom": -0.466, "energy_above_hull_meV_per_atom": 33, "cohesive_energy_eV_per_atom": 3.71, "band_gap_eV": 0.0, "states_at_fermi_level_per_eV_per_atom": 0.35, "unenhanced_sommerfeld_coefficient_mJ_per_K2_per_mol_of_atoms": 0.84, "density_g_per_cm3": 5.81, "volume_Å3_per_atom": 18.63, "magnetic_order": "none", "dimensions_of_bonding": 3, "is_polar": false, "nearest_neighbours_Å": {"Si–Si": 2.43, "Zn–Si": 2.54, "La–Si": 3.21}, "neighbours": {"La": "8 Si at 3.21 Å and 8 Zn at 3.37 Å", "Zn": "4 Si at 2.54 Å, 4 Zn at 2.97 Å and 4 La at 3.37 Å", "Si": "1 Si at 2.43 Å, 4 Zn at 2.54 Å and 4 La at 3.21 Å"}, "lowest_mixture_of_other_formulas": [{"formula": "La2Zn6Si3", "space_group": "P-62m", "share_of_atoms": 0.629, "formation_energy_eV_per_atom": -0.476, "structure_is_by_analogy": true}, {"formula": "La3Zn2Si4", "space_group": "C2/m", "share_of_atoms": 0.257, "formation_energy_eV_per_atom": -0.773, "structure_is_from": "Alexandria"}, {"formula": "Si", "share_of_atoms": 0.114}], "energy_above_that_mixture_meV_per_atom": 33}, "structure": {"cell": {"a": 4.2, "c": 10.559}, "sites": [["La", "2a", 0, 0, 0], ["Zn", "4d", 0, 0.5, 0.25], ["Si", "4e", 0, 0, 0.3849]], "relaxed_in": "r²SCAN", "before_relaxation": {"source": "a calculated one from the Alexandria database", "space_group": "I4/mmm", "cell": {"a": 4.195, "c": 10.699}, "sites": [["La", "2a", 0, 0, 0], ["Zn", "4d", 0, 0.5, 0.25], ["Si", "4e", 0, 0, 0.3864]]}}, "notes_on_the_results": {"notes": ["Learned potentials relaxed some other structures of this formula and put them higher, and DFT didn't calculate them, so one may still be lower. The nearest is in space group P4/mmm, and is estimated to lie about 50 meV per atom higher.", "The relaxed crystal is itself among the listed phases, one from Alexandria.", "No lower state came from starting with parallel or opposed spins."]}, "run_times": {"relaxation_and_ground_state": ["The learned potential PET-MAD, first guess at the structure, which DFT may not use (5 atoms): 11 s on 4 vCPUs (AMD EPYC).", "r²SCAN single point, 10 runs: from 5 s (5 atoms, 400 k-points, light settings) to 12 s (5 atoms, 972 k-points) on 4 vCPUs (AMD EPYC), summing to 78 s.", "r²SCAN single point (10 atoms, 288 k-points, spin-polarised, light settings): 8 s on 16 vCPUs (AMD EPYC).", "r²SCAN relaxation, 2 runs (5 atoms): 11 s (400 k-points, 6 steps) and 14 s (972 k-points, 5 steps) on 4 vCPUs (AMD EPYC).", "r²SCAN single point with band energies (5 atoms, 512 k-points, bands at 210 k-points): 10 s on 4 vCPUs (AMD EPYC).", "Together these used 10 vCPU-minutes."]}}